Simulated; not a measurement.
{"formula": "La3Sb2P", "space_group": "Fddd", "property": "orbital make-up of the electronic states", "method": {"name": "r²SCAN+rVV10, with Löwdin's projections of the states", "program": "our DFT code", "known_error": "In our tests on 61 crystals, our DFT code and VASP agreed within 0.05 eV on a centre and 1 point on a share nine times in ten, but another choice of orbitals often changes a share by 10 to 60% of itself, and typically moves a centre by 0.1 eV, or by 0.3 for an early metal's d and 0.7 for a metal's p."}, "notes": ["Our DFT code projects the states on free atoms' orbitals, made orthogonal by Löwdin's method, and our own script averages over energy, so counts and shares are approximate.", "A shell's centre is the mean energy of the middle 80% of its filled states, over all its element's atoms, and its marks are the means around their 10% and 90% points. Its count includes its share of the bonds, so a formally empty shell has one too.", "Energies are from the Fermi level, and states are counted down to −12 eV, or −17 for La 5d, Sb 5s, Sb 5p and P 3p. A shell may have gaps between its marks, so its centre is a mean and needn't be a level. Weight in a distant band can pull a mark far out, and the centre too.", "Densities of states are of both spins, and are converged to about 5%, except beside narrow peaks and in dips. Those at the Fermi level are averaged over about 0.1 eV, so beside a steep edge they take in its tail.", "The rest of the states lies in shells that aren't named, such as most elements' outer s, or in no orbital, as between the atoms. Most metals' empty p shells aren't projected on, so their neighbours' counts and shares take in part of that weight.", "The d shell of La is wide enough to take in part of the neighbours' states, so its weight in the filled states and at the Fermi level can be too high.", "The f shell of La is empty in the free atom, so its count is mixed in from other states, and its weight in the filled states and at the Fermi level depends much on the projection.", "These states are calculated without spin–orbit coupling, which would split Sb 5p."], "values": {"filled_shells": {"La 5d": {"electrons_per_atom": 1.9, "centre_eV": null, "lower_mark_eV": null, "upper_mark_eV": -0.9}, "La 4f": {"electrons_per_atom": 0.2, "centre_eV": -1.2, "lower_mark_eV": -3.9, "upper_mark_eV": -0.4}, "Sb 5s": {"electrons_per_atom": 1.5, "centre_eV": -8.35, "lower_mark_eV": -8.7, "upper_mark_eV": -8.0}, "Sb 5p": {"electrons_per_atom": 3.8, "centre_eV": -1.55, "lower_mark_eV": -2.7, "upper_mark_eV": -0.7}, "P 3p": {"electrons_per_atom": 4.0, "centre_eV": -1.9, "lower_mark_eV": -2.8, "upper_mark_eV": -1.1}}, "states_at_the_fermi_level_per_eV_per_atom": 0.069, "mean_states_per_eV_per_atom_in_ranges_from_the_fermi_level": {"−1.5 to 0 eV": 0.79, "−0.3 to 0 eV": 0.1, "0 to 0.3 eV": 0.081, "0 to 1.5 eV": 0.31}, "shares_at_the_fermi_level_percent": {"La 5d": 44, "Sb 5p": 35, "La 4f": 11, "P 3p": 8, "the rest": 2}, "states_at_the_fermi_level_per_eV_per_atom_of_its_element": {"La 5d": 0.06, "La 4f": 0.015, "Sb 5s": 0.0, "Sb 5p": 0.072, "P 3p": 0.032}}, "structure": {"origin_choice": 2, "cell": {"a": 9.021, "b": 12.749, "c": 26.958}, "sites": [["La", "16e", 0.3581, 0.125, 0.125], ["La", "32h", 0.1177, 0.3679, 0.2116], ["Sb", "16g", 0.125, 0.125, 0.3765], ["Sb", "16g", 0.125, 0.125, 0.5437], ["P", "16g", 0.125, 0.125, 0.0415]], "relaxed_in": "r²SCAN+rVV10", "starting_structure": "a calculated one from the Alexandria database"}, "ground_state": {"method": "r²SCAN+rVV10", "program": "our DFT code", "energy_above_hull_meV_per_atom": 32, "magnetic_order": "none"}, "notes_on_the_results": {"notes": ["Part of La 5d lies far down, among the s bands, which pull its lower mark down to −7.5 eV, and can pull its centre too, which comes out at −2.16 eV, so neither is given as a value.", "Within 1.5 eV of the Fermi level the density of states, per eV and atom and averaged over about 0.1 eV, is highest (1.97) at the lower end of that range. Within 1.5 eV of the Fermi level it is lowest (0.068) at +0.05 eV."]}, "run_times": {"this_property": ["Our DFT code, r²SCAN+rVV10 single point with density of states (24 atoms, 5×5×5 k-mesh, 10×10×10 k-mesh for the density of states): 5.5 min on 16 vCPUs (Intel Xeon)."]}}